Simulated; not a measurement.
{"formula": "Ti3Sn", "space_group": "Cmcm", "property": "relaxed structure and formation energy", "method": {"name": "r²SCAN", "program": "dft", "known_error": "On alloys and other crystals with few anions or none in our tests, it missed measured formation enthalpies by 0.05 eV per atom and volumes by 1.5% on average. Its competing phases and elements may have used any of our builds. Put on one zero, their energies agreed within 0.13 meV per atom in nine of ten, but about one magnetic run in fifty ended in another state."}, "notes": ["A learned potential took the relaxation's first steps, and DFT finished it. No distortion of lower symmetry was looked for, except any that an order of spins or orbitals brings, so the crystal may be unstable against one.", "The values with spin–orbit coupling rest on a further run, with no atom moved and the spins started along c. All the others leave it out.", "The hull is built from a list of measured and predicted phases of these elements, in the same method. Most of those were relaxed by a learned potential and then loosely by DFT, which in a few left the potential's cell as it was.", "In our tests the cohesive energies of 22 transition metals missed by 0.4 eV per atom on average, and a compound carries its elements' errors in proportion.", "The states at the Fermi level are averaged over about 0.1 eV.", "A label such as Ti1 counts that element's sites, in the structure's order.", "The formation energy is relative to ω-Ti (lower in r²SCAN than its usual form) and grey Sn.", "r²SCAN puts grey tin, the reference for Sn, about 0.1 eV per atom too far below white tin, the metal (against the real difference in Mehl et al., arXiv:2010.07168). So a metal's formation energy can be about 0.1 eV too high for each Sn atom, as our fit to measured intermetallics also finds, with a wide scatter. That changes its energy above the hull only where elemental Sn is a competing phase.", "r²SCAN can give a metal moments that are too large, or that the real one lacks, and can choose the wrong order."], "caution": "Some of these results are doubtful; see the notes after them.", "values": {"formation_energy_eV_per_atom": -0.338, "energy_above_hull_meV_per_atom": 5, "cohesive_energy_eV_per_atom": 4.67, "band_gap_eV": 0.0, "states_at_fermi_level_per_eV_per_atom": 0.71, "unenhanced_sommerfeld_coefficient_mJ_per_K2_per_mol_of_atoms": 1.68, "density_g_per_cm3": 6.03, "volume_Å3_per_atom": 18.06, "magnetic_order": "antiferromagnetic", "kind_of_order_is_decided_in_this_method": true, "net_moment_μB_per_formula_unit": 0.0, "formation_energy_with_spin_orbit_eV_per_atom": -0.338, "band_gap_with_spin_orbit_eV": 0.0, "states_at_fermi_level_with_spin_orbit_per_eV_per_atom": 0.72, "dimensions_of_bonding": 3, "is_polar": false, "nearest_neighbours_Å": {"Ti–Ti": 2.71, "Ti–Sn": 2.86}, "neighbours": {"Ti1": "4 Sn (2 at 2.86 and 2 at 2.87 Å) and 8 Ti (4 at 2.97 and 4 at 3.02 Å) [anticuboctahedron]", "Ti2": "8 Ti at 2.71 to 3.02 Å and 4 Sn (1 at 2.95, 2 at 2.99 and 1 at 3.09 Å) [anticuboctahedron]", "Sn": "12 Ti at 2.86 to 3.09 Å [anticuboctahedron]"}, "lowest_mixture_of_other_formulas": [{"formula": "Ti5Sn", "space_group": "Cmmm", "share_of_atoms": 0.5, "formation_energy_eV_per_atom": -0.209, "structure_is_from": "Alexandria"}, {"formula": "Ti2Sn", "space_group": "P6_3/mmc", "share_of_atoms": 0.5, "formation_energy_eV_per_atom": -0.382, "structure_is_from": "the Materials Project"}], "energy_above_that_mixture_meV_per_atom": -42}, "measured": ["Measured on Ti3Sn (P63/mmc): density 6 g/cm³."], "structure": {"cell": {"a": 5.736, "b": 10.629, "c": 4.739}, "sites": [["Ti", "4c", 0, 0.1826, 0.25], ["Ti", "8g", 0.2365, 0.9283, 0.25], ["Sn", "4c", 0, 0.6667, 0.25]], "relaxed_in": "r²SCAN", "before_relaxation": {"source": "a calculated one from the Materials Project", "space_group": "Cmcm", "cell": {"a": 5.733, "b": 10.497, "c": 4.741}, "sites": [["Ti", "4c", 0, 0.1791, 0.25], ["Ti", "8g", 0.2412, 0.9268, 0.25], ["Sn", "4c", 0, 0.6673, 0.25]]}}, "notes_on_the_results": {"notes": ["The crystal lies 5 meV per atom above another structure of this formula, one built by analogy in space group Pm-3n. That structure has a formation energy of −0.344 eV per atom and 18.3 Å³ per atom, and is listed with 8 atoms in its primitive cell. On its own mesh of k-points, that structure's gap is zero in r²SCAN.", "Another structure of this formula, one from the Materials Project in space group P6_3/mmc, lies 14 meV per atom above the crystal.", "In its magnetic order, a distortion strains the crystal by up to 0.9% and shifts atoms by up to 0.08 Å, which is averaged out in the structure that is given."]}, "run_times": {"relaxation_and_ground_state": ["r²SCAN single point, 10 runs (8 atoms): from 11 s (336 k-points, light settings) to 49 s (336 k-points, spin-polarised, light settings) on 4 vCPUs, summing to 3.6 min.", "r²SCAN single point, 11 runs: from 9 s (16 atoms, 168 k-points, spin-polarised, light settings) to 35 s (16 atoms, 384 k-points, spin-polarised) on 16 vCPUs (AMD EPYC), summing to 2.8 min.", "r²SCAN relaxation (8 atoms, 256 k-points, 6 steps): 20 s on 4 vCPUs (Intel Xeon 6975P-C).", "r²SCAN relaxation, 3 runs (spin-polarised): from 29 s (8 atoms, 256 k-points, 8 steps) to 57 s (16 atoms, 144 k-points, 8 steps) on 16 vCPUs (AMD EPYC), summing to 1.9 min.", "r²SCAN single point, 3 runs (8 atoms, 336 k-points, spin-polarised, light settings): 1.8 to 6.3 min each on 4 vCPUs (AMD EPYC), summing to 10 min.", "r²SCAN single point, 8 runs (spin-polarised, light settings): from 29 s (16 atoms, 168 k-points) to 3.0 min (8 atoms, 336 k-points) on 16 vCPUs (AMD EPYC), summing to 15 min.", "r²SCAN single point with band energies (16 atoms, 384 k-points, bands at 241 k-points, spin-polarised): 70 s on 16 vCPUs (AMD EPYC).", "r²SCAN single point with density of states (16 atoms, 80 k-points, 640-point k-mesh for the density of states, spin-polarised): 21 s on 16 vCPUs (AMD EPYC).", "r²SCAN+SOC single point with density of states (16 atoms, 80 k-points, 640-point k-mesh for the density of states): 9.2 min on 16 vCPUs (AMD EPYC).", "Together these used 9.0 vCPU-hours."]}}